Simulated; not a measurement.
{"film": "amorphous HfSiO₄", "gas": "H₂O", "bond": "Si–O", "reaction": "Si–O + H₂O → Si–OH + H–O", "method": "Plane-wave PAW DFT in VASP 6.6.1, at Γ, in fixed periodic cells with one molecule and no spin. The learned potential PET-MAD, with D3(BJ), proposed paths from each bond's roomiest sides, chose the bonds that DFT repeats, and chose the optimiser's steps. r²SCAN+rVV10 converged every minimum and saddle on its own forces at 400 eV, and relaxed down both sides of each saddle. Vibrations, and the energies that an outcome or a doubt quotes, are also at those settings. The other energies are single points at those structures, at 600 eV and with harder PAW datasets for most non-metals, in r²SCAN+rVV10, r²SCAN, rev-vdW-DF2 and PBE0-D3(BJ), of which the last three may prefer other structures. The top and the products were also tried as a triplet and with opposed spins, in r²SCAN+rVV10.", "cells": "The film is modelled by 6 periodic cells, with no surface, which were chosen from 8 for a low energy, a wide gap and few dangling bonds. First the learned potential PET-MAD-S 1.6 quenched them from the melt at a median of about 70 K/ps, with springs to keep hot anions from pairing. r²SCAN, in an earlier build of our DFT code, then aged each by keeping whichever of over 100 local disturbances lowered it, and r²SCAN+rVV10 relaxed it to zero stress. This record uses 3 of them, with their atoms relaxed again in VASP.", "atoms_in_a_cell": {"Hf": 18, "O": 72, "Si": 18}, "check_against_measurements": "These reactions missed our check against the literature, which is thin, and covers only H₂O and H₂ at Si–O, Ge–O, Si–Si and Si–N. With zero-point energies, r²SCAN+rVV10's lowest energies of reaction were 0.5 to 1.6 eV under four measured enthalpies, in silica, a sodium silicate and amorphous silicon, with one sign right. That mean error of 1.1 eV, or 530% of their size, misses both our first mark of 35% and the looser 0.3 eV that replaced it. Looking afterwards, we found each measured value between our lowest and typical ones, so these quickly made cells' most strained bonds are probably weaker than those that such measurements see. Only two of three measured orders were right, as H₂ came out harder to free from silicon than from its nitride. Two barriers met their mark of 25% on average, which says little: H₂'s release from silicon was 36% too high, and SiO₂'s typical barrier for H₂O matched a value that a model only extrapolates from the growth of cracks.", "known_errors": "In 14 such reactions of small molecules, all four functionals put the top too low against CCSD(T), by 0.16 to 0.23 eV on average (12 to 18%). So their agreement doesn't bound the error, and a rate may be 10³ to 10⁴ times too high at 25 °C, though tunnelling would raise the true one. Their energies of reaction were 0.03 to 0.05 eV off (4 to 8%). At 26 bonds in films, none of them a sulphide or selenide, our second DFT code agreed in r²SCAN+rVV10 to about 0.01 eV (1 to 2%). So did a 2×2×2 mesh, but for In₂O₃ and silicon's Si–Si, where it was 0.05 to 0.08 eV higher (3 to 13%). The search can miss the molecule's lowest pose near a bond, which leaves a barrier too low. The rest is by the learned potential. In a cell twice as wide, tops moved by 0.05 eV on average (3%) and products by 0.08 eV (13%), mostly down. The choice of random bonds leaves a typical value unsure by about 0.2 eV (11% of a top, and 27% of an energy of reaction), and a lowest value depends on these cells' few most strained bonds. The search is less sure in a film with a metal. In three of six such cases, twice the effort found a top or products 0.3 to 0.4 eV lower (about half the lowest values' mean size). It moved medians by up to 0.4 eV (45% of their mean size) for H₂O, and by up to 1.9 eV (160%) for HBr in Al₂O₃, so a large molecule's typical values in a dense film mean little.", "definitions": "The molecule H–Y splits across one of the film's bonds M–X, to give M–Y and X–H. Here M is Si, X is O, and Y is the molecule's O. In a silicate X may have no second Si, so that the reaction there cuts no bridge between two Si. Energies over the free gas include the strain of making room in a cell of fixed volume, which a surface would spare, and which can outweigh the bonds' own energies in a dense film or for a large molecule. The molecule reacts alone, inside the film. A second molecule, a surface, a charge or a radical can lower the barrier greatly. Other reactions, as where H goes to an atom that isn't bonded to M, weren't searched, and may be easier or end lower. These products too may lie lower once they have moved further apart. The top is the path's highest saddle, and the barrier counts from the lowest minimum found before it, which is usually the intact molecule near the bond or bound to M. Its way through the film to that minimum isn't included, and may be the slower step. The potential also proposed other forms of the molecule and of the products near the path's two ends, and the ways between those and the path weren't followed. The energy of reaction is that of the products' lowest form found. Where the film relaxed lower once the gas was taken away, energies count from that. Rates are for one bond, by harmonic transition-state theory, with no tunnelling or back reaction. Only the molecule, M, X and X's own H vibrate, none more softly than 60 cm⁻¹. A prefactor goes with the barrier as given, and so holds the zero-point term. The rate at 1 bar is the rate once there times the chance that a molecule is there, in equilibrium with an ideal gas, and free energies have each gas at 1 bar. The film needn't last at these temperatures.", "search": "The cells have 217 such bonds. The potential searched 24 at random, and 24 more whose tops or products were their cell's lowest in a quicker look at the rest. At the random ones it found a saddle at 20, no path at 2 and products that didn't last at 2. Those counts aren't DFT's.", "summary_eV": {"the lowest top over the free gas": {"r²SCAN+rVV10": -0.43, "r²SCAN": -0.19, "rev-vdW-DF2": -0.18, "PBE0-D3(BJ)": -0.33, "note": "M and X stay bonded."}, "the barrier at the bond with the lowest top": {"r²SCAN+rVV10": 1.37, "r²SCAN": 1.36, "rev-vdW-DF2": 1.37, "PBE0-D3(BJ)": 1.34, "note": "M and X stay bonded."}, "the lowest energy of reaction": {"r²SCAN+rVV10": -1.01, "r²SCAN": -0.77, "rev-vdW-DF2": -0.8, "PBE0-D3(BJ)": -0.96}, "a typical top over the free gas": {"r²SCAN+rVV10": 1.31, "r²SCAN": 1.55, "rev-vdW-DF2": 1.35, "PBE0-D3(BJ)": 1.45, "note": "It's over 3 bonds. M and X stay bonded at 1 of them."}, "a typical barrier": {"r²SCAN+rVV10": 1.89, "r²SCAN": 1.88, "rev-vdW-DF2": 1.77, "PBE0-D3(BJ)": 1.89, "note": "It's over 3 bonds. M and X stay bonded at 1 of them."}, "a typical energy of reaction": {"r²SCAN+rVV10": 0.12, "r²SCAN": 0.37, "rev-vdW-DF2": 0.26, "PBE0-D3(BJ)": 0.22, "note": "It's over 3 bonds. M and X stay bonded at 1 of them."}}, "methods_agree_on": {"the sign of the lowest energy of reaction": true, "the sign of a typical energy of reaction": true, "the order of the bonds' tops": true, "the order of their energies of reaction": true}, "bonds": [{"cell": 1, "atoms_M_and_X": [102, 82], "chosen_for": "being typical", "outcome": "The path has one saddle. The barrier counts from another minimum of the molecule's, which lies 0.70 eV under the path's start.", "over_the_free_gas_and_the_bare_film_eV": {"before the top": {"r²SCAN+rVV10": -0.46, "r²SCAN": -0.23, "rev-vdW-DF2": -0.33, "PBE0-D3(BJ)": -0.36}, "top": {"r²SCAN+rVV10": 1.33, "r²SCAN": 1.58, "rev-vdW-DF2": 1.38, "PBE0-D3(BJ)": 1.49}, "products": {"r²SCAN+rVV10": 0.24, "r²SCAN": 0.49, "rev-vdW-DF2": 0.4, "PBE0-D3(BJ)": 0.35}}, "barrier_eV": {"r²SCAN+rVV10": 1.79, "r²SCAN": 1.81, "rev-vdW-DF2": 1.71, "PBE0-D3(BJ)": 1.86}, "r²SCAN+rVV10": {"zero-point_energies_to_add_eV": {"before the top": 0.09, "top": 0.02, "products": 0.1}, "top's_imaginary_wavenumber_with_the_rest_of_the_film_held_per_cm": 784, "bare_film": {"M's_neighbours_Å": "O 1.61, O 1.62, O 1.62, O 1.63", "X's_neighbours_Å": "Si 1.60, Si 1.62", "angles_at_X_from_M_degrees": [133], "distances_Å": {"M–X": 1.62}, "Bader_charges": {"M": 3.25, "X": -1.62}, "gap_at_Γ_eV": {"r²SCAN+rVV10": 4.64, "PBE0-D3(BJ)": 6.57}}, "before the top": {"distances_Å": {"M–X": 1.64, "M–Y": 3.54, "Y–H": 0.97, "X–H": 1.88}, "Bader_charges": {"M": 3.25, "X": -1.63, "Y": -1.25, "H": 0.64}, "Y's_neighbours_Å": "H 0.97, H 0.97", "gap_at_Γ_eV": {"r²SCAN+rVV10": 4.0, "PBE0-D3(BJ)": 6.04}}, "top": {"distances_Å": {"M–X": 1.93, "M–Y": 1.81, "Y–H": 1.19, "X–H": 1.24}, "Bader_charges": {"M": 3.25, "X": -1.52, "Y": -1.36, "H": 0.64}, "gap_at_Γ_eV": {"r²SCAN+rVV10": 4.5, "PBE0-D3(BJ)": 6.41}}, "products": {"distances_Å": {"M–X": 3.21, "M–Y": 1.64, "Y–H": 1.78, "X–H": 0.98}, "Bader_charges": {"M": 3.24, "X": -1.48, "Y": -1.45, "H": 0.69}, "Y's_neighbours_Å": "H 0.97, Si 1.64", "other_bonds_changed": {"made": {"Hf–O": 1}}, "gap_at_Γ_eV": {"r²SCAN+rVV10": 4.63, "PBE0-D3(BJ)": 6.55}}, "atoms_about_M_at_the_top_Å": "Si(M) 0.00 0.00 0.00; O 0.64 -0.36 1.45; O -0.84 -1.15 -0.80; O 1.23 0.05 -1.10; O(Y) 0.16 1.79 0.21; O(X) -1.65 0.66 0.78; H(H) -0.88 1.63 0.76; H 0.06 2.31 -0.60; Si -2.85 1.13 -0.21; O -2.10 1.64 -1.61; O 2.98 2.04 0.17; O -3.89 -0.03 -0.55; Si 2.19 3.31 0.90; O 1.57 2.97 2.34; O 1.13 4.09 -0.02; O -3.57 2.45 0.38", "rates": {"25 °C": {"log10_prefactor_per_s": 13.1, "log10_rate_once_there_per_s": -17.1, "log10_rate_at_1_bar_per_s": -17.9, "its_range_over_the_methods": [-22.0, -17.9], "free_energy_of_reaction_eV": 0.79}, "400 °C": {"log10_prefactor_per_s": 12.2, "log10_rate_once_there_per_s": -1.2, "log10_rate_at_1_bar_per_s": -5.4, "its_range_over_the_methods": [-7.3, -5.4], "free_energy_of_reaction_eV": 1.39}, "900 °C": {"log10_prefactor_per_s": 11.9, "log10_rate_once_there_per_s": 4.2, "log10_rate_at_1_bar_per_s": -1.0, "its_range_over_the_methods": [-2.1, -1.0], "free_energy_of_reaction_eV": 2.15}}}}, {"cell": 3, "atoms_M_and_X": [92, 27], "chosen_for": "being typical", "outcome": "The path has one saddle. The barrier counts from another minimum of the molecule's, which lies 0.30 eV under the path's start. The molecule rests on another atom than M, and the barrier includes its move from there, where it may split more easily. With the rest of the film held, the reacting atoms have no unstable vibration at the top, so their softest stands in for it, and any rate is rougher. M and X stay bonded in the products.", "over_the_free_gas_and_the_bare_film_eV": {"before the top": {"r²SCAN+rVV10": 0.04, "r²SCAN": 0.3, "rev-vdW-DF2": 0.19, "PBE0-D3(BJ)": 0.21}, "top": {"r²SCAN+rVV10": 1.14, "r²SCAN": 1.39, "rev-vdW-DF2": 1.18, "PBE0-D3(BJ)": 1.32}, "products": {"r²SCAN+rVV10": -0.01, "r²SCAN": 0.27, "rev-vdW-DF2": 0.12, "PBE0-D3(BJ)": 0.13}}, "barrier_eV": {"r²SCAN+rVV10": 1.1, "r²SCAN": 1.09, "rev-vdW-DF2": 0.98, "PBE0-D3(BJ)": 1.11}, "r²SCAN+rVV10": {"zero-point_energies_to_add_eV": {"before the top": 0.15, "top": 0.11, "products": 0.13}, "bare_film": {"M's_neighbours_Å": "O 1.59, O 1.61, O 1.63, O 1.66", "X's_neighbours_Å": "Si 1.61, Hf 2.07, Hf 2.30", "angles_at_X_from_M_degrees": [96, 159], "distances_Å": {"M–X": 1.61}, "Bader_charges": {"M": 3.23, "X": -1.5}, "gap_at_Γ_eV": {"r²SCAN+rVV10": 4.79, "PBE0-D3(BJ)": 6.72}}, "before the top": {"distances_Å": {"M–X": 1.61, "M–Y": 2.88, "Y–H": 0.98, "X–H": 3.05}, "Bader_charges": {"M": 3.23, "X": -1.5, "Y": -1.31, "H": 0.66}, "Y's_neighbours_Å": "H 0.98, H 0.98, Hf 2.18", "other_bonds_changed": {"made": {"Hf–O(Y)": 1}}, "gap_at_Γ_eV": {"r²SCAN+rVV10": 4.59, "PBE0-D3(BJ)": 6.55}}, "top": {"distances_Å": {"M–X": 1.68, "M–Y": 2.78, "Y–H": 1.64, "X–H": 1.01}, "Bader_charges": {"M": 3.23, "X": -1.46, "Y": -1.38, "H": 0.64}, "other_bonds_changed": {"made": {"Hf–O(Y)": 1, "Si–O(Y)": 1}, "parted": {"Hf–O(X)": 1, "Hf–O": 1}}, "gap_at_Γ_eV": {"r²SCAN+rVV10": 4.66, "PBE0-D3(BJ)": 6.59}}, "products": {"distances_Å": {"M–X": 1.7, "M–Y": 1.99, "Y–H": 3.23, "X–H": 0.98}, "Bader_charges": {"M": 3.24, "X": -1.44, "Y": -1.37, "H": 0.66}, "Y's_neighbours_Å": "H 0.97, Si 1.99, Hf 2.20, Hf 2.33", "other_bonds_changed": {"made": {"Hf–O(Y)": 2}, "parted": {"Hf–O(X)": 1}}, "gap_at_Γ_eV": {"r²SCAN+rVV10": 4.78, "PBE0-D3(BJ)": 6.71}}, "atoms_about_M_at_the_top_Å": "Si(M) 0.00 0.00 0.00; O 1.35 0.40 0.70; O 0.01 -0.33 -1.59; O(X) -0.79 -1.19 0.87; O -1.06 1.27 0.26; H(H) -1.68 -1.05 0.42; O(Y) -2.43 -0.87 -1.03; H -2.38 -0.02 -1.51; Si -2.58 1.60 0.94; Hf -1.13 -2.21 -2.15; O -1.27 -3.42 -0.59; O -3.73 0.82 0.13; Hf -1.70 -3.20 1.43; O -3.40 -1.78 1.11; Si -4.15 -0.78 -0.01; O -2.89 -2.72 -2.83; O -4.79 -1.28 -1.47", "rates": {"25 °C": {"log10_prefactor_per_s": 13.2, "log10_rate_once_there_per_s": -5.4, "log10_rate_at_1_bar_per_s": -16.3, "its_range_over_the_methods": [-20.5, -16.3], "free_energy_of_reaction_eV": 0.58}, "400 °C": {"log10_prefactor_per_s": 12.9, "log10_rate_once_there_per_s": 4.7, "log10_rate_at_1_bar_per_s": -4.9, "its_range_over_the_methods": [-6.8, -4.9], "free_energy_of_reaction_eV": 1.22}, "900 °C": {"log10_prefactor_per_s": 12.9, "log10_rate_once_there_per_s": 8.1, "log10_rate_at_1_bar_per_s": -0.9, "its_range_over_the_methods": [-2.0, -0.9], "free_energy_of_reaction_eV": 2.03}}}}, {"cell": 3, "atoms_M_and_X": [96, 38], "chosen_for": "a low top", "outcome": "The path has 2 saddles. The molecule rests on another atom than M, and the barrier includes its move from there, where it may split more easily. With the rest of the film held, the reacting atoms have no unstable vibration at the top, so their softest stands in for it, and any rate is rougher. M and X stay bonded in the products.", "over_the_free_gas_and_the_bare_film_eV": {"before the top": {"r²SCAN+rVV10": -0.73, "r²SCAN": -0.46, "rev-vdW-DF2": -0.58, "PBE0-D3(BJ)": -0.53}, "top": {"r²SCAN+rVV10": -0.37, "r²SCAN": -0.11, "rev-vdW-DF2": -0.2, "PBE0-D3(BJ)": -0.24}, "products": {"r²SCAN+rVV10": -0.78, "r²SCAN": -0.52, "rev-vdW-DF2": -0.59, "PBE0-D3(BJ)": -0.68}}, "barrier_eV": {"r²SCAN+rVV10": 0.36, "r²SCAN": 0.35, "rev-vdW-DF2": 0.38, "PBE0-D3(BJ)": 0.29}, "r²SCAN+rVV10": {"zero-point_energies_to_add_eV": {"before the top": 0.13, "top": 0.1, "products": 0.12}, "each_step's_start,_saddle_and_end_over_the_path's_start,_at_the_search's_settings,_eV": [[0.0, 0.34, 0.24], [0.25, 0.36, -0.05]], "bare_film": {"M's_neighbours_Å": "O 1.59, O 1.62, O 1.62, O 1.65", "X's_neighbours_Å": "Si 1.65, Hf 2.15, Hf 2.20", "angles_at_X_from_M_degrees": [102, 127], "distances_Å": {"M–X": 1.65}, "Bader_charges": {"M": 3.24, "X": -1.5}, "gap_at_Γ_eV": {"r²SCAN+rVV10": 4.79, "PBE0-D3(BJ)": 6.72}}, "before the top": {"distances_Å": {"M–X": 1.64, "M–Y": 2.9, "Y–H": 0.98, "X–H": 2.03}, "Bader_charges": {"M": 3.24, "X": -1.51, "Y": -1.32, "H": 0.68}, "Y's_neighbours_Å": "H 0.98, H 1.01, Hf 2.21, Hf 2.53", "other_bonds_changed": {"made": {"Hf–O(Y)": 2, "Hf–O": 1}, "parted": {"Hf–O": 1}}, "gap_at_Γ_eV": {"r²SCAN+rVV10": 4.94, "PBE0-D3(BJ)": 6.9}}, "top": {"distances_Å": {"M–X": 1.76, "M–Y": 2.37, "Y–H": 2.29, "X–H": 1.01}, "Bader_charges": {"M": 3.21, "X": -1.45, "Y": -1.31, "H": 0.69}, "other_bonds_changed": {"made": {"Hf–O(Y)": 2}, "parted": {"Hf–O(X)": 1}}, "gap_at_Γ_eV": {"r²SCAN+rVV10": 4.96, "PBE0-D3(BJ)": 6.9}}, "products": {"distances_Å": {"M–X": 1.86, "M–Y": 1.77, "Y–H": 2.45, "X–H": 0.99}, "Bader_charges": {"M": 3.24, "X": -1.4, "Y": -1.43, "H": 0.68}, "Y's_neighbours_Å": "H 0.97, Si 1.77, Hf 2.22", "other_bonds_changed": {"made": {"Hf–O(Y)": 1, "Hf–O": 1}, "parted": {"Hf–O(X)": 1}}, "gap_at_Γ_eV": {"r²SCAN+rVV10": 4.85, "PBE0-D3(BJ)": 6.79}}, "atoms_about_M_at_the_top_Å": "Si(M) 0.00 0.00 0.00; O 1.56 0.27 -0.13; O -0.69 -0.96 -1.12; O -0.13 -0.84 1.44; O(X) -0.54 1.41 -0.90; O(Y) -1.08 1.55 1.44; H(H) -0.26 2.31 -0.56; H -0.92 1.15 2.31; Hf -1.83 0.75 -2.40; Hf -3.19 1.29 0.83; O -3.44 0.66 -1.18; O 0.13 3.76 0.29; O -2.55 3.19 -0.12; O -3.20 0.31 2.72; Hf -1.30 3.84 1.66; O 0.04 3.30 3.34; O -3.03 2.91 2.37", "rates": {"25 °C": {"log10_prefactor_per_s": 13.1, "log10_rate_once_there_per_s": 7.0, "log10_rate_at_1_bar_per_s": 7.0, "its_range_over_the_methods": [5.0, 7.2], "free_energy_of_reaction_eV": -0.2}, "400 °C": {"log10_prefactor_per_s": 13.0, "log10_rate_once_there_per_s": 10.3, "log10_rate_at_1_bar_per_s": 6.5, "its_range_over_the_methods": [4.5, 6.5], "free_energy_of_reaction_eV": 0.45}, "900 °C": {"log10_prefactor_per_s": 13.0, "log10_rate_once_there_per_s": 11.4, "log10_rate_at_1_bar_per_s": 5.7, "its_range_over_the_methods": [4.5, 5.7], "free_energy_of_reaction_eV": 1.27}}}, "doubts": ["Some of these results are doubtful; see the notes after them."], "notes_on_the_results": {"doubts": ["The path's stretches weren't all joined by saddles' own descents, so it may have a further hump."]}}, {"cell": 3, "atoms_M_and_X": [96, 55], "chosen_for": "a low top", "outcome": "The path has one saddle. The molecule rests on another atom than M, and the barrier includes its move from there, where it may split more easily. M and X stay bonded in the products.", "over_the_free_gas_and_the_bare_film_eV": {"before the top": {"r²SCAN+rVV10": -1.8, "r²SCAN": -1.55, "rev-vdW-DF2": -1.55, "PBE0-D3(BJ)": -1.67}, "top": {"r²SCAN+rVV10": -0.43, "r²SCAN": -0.19, "rev-vdW-DF2": -0.18, "PBE0-D3(BJ)": -0.33}, "products": {"r²SCAN+rVV10": -0.48, "r²SCAN": -0.24, "rev-vdW-DF2": -0.25, "PBE0-D3(BJ)": -0.37}}, "barrier_eV": {"r²SCAN+rVV10": 1.37, "r²SCAN": 1.36, "rev-vdW-DF2": 1.37, "PBE0-D3(BJ)": 1.34}, "r²SCAN+rVV10": {"zero-point_energies_to_add_eV": {"before the top": 0.12, "top": 0.1, "products": 0.13}, "top's_imaginary_wavenumber_with_the_rest_of_the_film_held_per_cm": 53, "bare_film": {"M's_neighbours_Å": "O 1.59, O 1.62, O 1.62, O 1.65", "X's_neighbours_Å": "Si 1.59, Hf 1.96", "angles_at_X_from_M_degrees": [117], "distances_Å": {"M–X": 1.59}, "Bader_charges": {"M": 3.24, "X": -1.45}, "gap_at_Γ_eV": {"r²SCAN+rVV10": 4.79, "PBE0-D3(BJ)": 6.72}}, "before the top": {"distances_Å": {"M–X": 1.61, "M–Y": 3.12, "Y–H": 1.0, "X–H": 2.93}, "Bader_charges": {"M": 3.24, "X": -1.46, "Y": -1.29, "H": 0.67}, "Y's_neighbours_Å": "H 0.98, H 1.00, Hf 2.26", "other_bonds_changed": {"made": {"Hf–O(Y)": 1}}, "gap_at_Γ_eV": {"r²SCAN+rVV10": 4.88, "PBE0-D3(BJ)": 6.81}}, "top": {"distances_Å": {"M–X": 1.68, "M–Y": 2.17, "Y–H": 1.96, "X–H": 0.97}, "Bader_charges": {"M": 3.24, "X": -1.44, "Y": -1.31, "H": 0.7}, "other_bonds_changed": {"made": {"Hf–O": 1, "Hf–O(Y)": 1}, "parted": {"Hf–O": 1}}, "gap_at_Γ_eV": {"r²SCAN+rVV10": 4.9, "PBE0-D3(BJ)": 6.86}}, "products": {"distances_Å": {"M–X": 1.7, "M–Y": 1.88, "Y–H": 2.21, "X–H": 0.97}, "Bader_charges": {"M": 3.25, "X": -1.43, "Y": -1.38, "H": 0.7}, "Y's_neighbours_Å": "H 0.97, Si 1.88, Hf 2.09", "other_bonds_changed": {"made": {"Hf–O": 1, "Hf–O(Y)": 1}, "parted": {"Hf–O": 1}}, "gap_at_Γ_eV": {"r²SCAN+rVV10": 4.81, "PBE0-D3(BJ)": 6.78}}, "atoms_about_M_at_the_top_Å": "Si(M) 0.00 0.00 0.00; O -0.19 -1.32 -0.88; O -1.29 0.97 0.07; O(X) 1.56 0.62 0.04; O 0.19 -0.60 1.59; O(Y) 0.20 1.20 -1.80; H(H) 1.81 1.22 -0.68; H 0.73 0.84 -2.53; Hf -1.82 1.06 -2.21; Hf 2.51 0.12 1.79; O 1.71 1.54 2.88; O -0.88 0.56 -4.02; O 3.95 1.27 1.27; O 3.94 2.06 -1.64", "rates": {"25 °C": {"log10_prefactor_per_s": 13.0, "log10_rate_once_there_per_s": -10.1, "log10_rate_at_1_bar_per_s": -10.1, "its_range_over_the_methods": [-10.2, -9.7], "free_energy_of_reaction_eV": 0.1}, "400 °C": {"log10_prefactor_per_s": 12.9, "log10_rate_once_there_per_s": 2.7, "log10_rate_at_1_bar_per_s": 2.7, "its_range_over_the_methods": [2.7, 2.9], "free_energy_of_reaction_eV": 0.73}, "900 °C": {"log10_prefactor_per_s": 13.0, "log10_rate_once_there_per_s": 7.1, "log10_rate_at_1_bar_per_s": 6.3, "its_range_over_the_methods": [5.2, 6.3], "free_energy_of_reaction_eV": 1.53}}}}, {"cell": 3, "atoms_M_and_X": [98, 66], "chosen_for": "being typical", "outcome": "The path has 2 saddles. The molecule rests on another atom than M, and the barrier includes its move from there, where it may split more easily. With the rest of the film held, the reacting atoms have no unstable vibration at the top, so their softest stands in for it, and any rate is rougher.", "over_the_free_gas_and_the_bare_film_eV": {"before the top": {"r²SCAN+rVV10": -1.31, "r²SCAN": -1.05, "rev-vdW-DF2": -1.13, "PBE0-D3(BJ)": -1.15}, "top": {"r²SCAN+rVV10": 1.46, "r²SCAN": 1.69, "rev-vdW-DF2": 1.49, "PBE0-D3(BJ)": 1.54}, "products": {"r²SCAN+rVV10": 0.12, "r²SCAN": 0.34, "rev-vdW-DF2": 0.26, "PBE0-D3(BJ)": 0.19}}, "barrier_eV": {"r²SCAN+rVV10": 2.77, "r²SCAN": 2.74, "rev-vdW-DF2": 2.61, "PBE0-D3(BJ)": 2.69}, "r²SCAN+rVV10": {"zero-point_energies_to_add_eV": {"before the top": 0.12, "top": 0.11, "products": 0.12}, "each_step's_start,_saddle_and_end_over_the_path's_start,_at_the_search's_settings,_eV": [[0.0, 2.77, 2.74], [2.74, 2.75, 1.46]], "bare_film": {"M's_neighbours_Å": "O 1.61, O 1.61, O 1.62, O 1.62", "X's_neighbours_Å": "Si 1.62, Si 1.63", "angles_at_X_from_M_degrees": [140], "distances_Å": {"M–X": 1.62}, "Bader_charges": {"M": 3.26, "X": -1.64}, "gap_at_Γ_eV": {"r²SCAN+rVV10": 4.79, "PBE0-D3(BJ)": 6.72}}, "before the top": {"distances_Å": {"M–X": 1.61, "M–Y": 4.65, "Y–H": 0.98, "X–H": 4.52}, "Bader_charges": {"M": 3.26, "X": -1.64, "Y": -1.29, "H": 0.66}, "Y's_neighbours_Å": "H 0.98, H 0.98, Hf 2.33", "other_bonds_changed": {"made": {"Hf–O(Y)": 1}}, "gap_at_Γ_eV": {"r²SCAN+rVV10": 4.89, "PBE0-D3(BJ)": 6.83}}, "top": {"distances_Å": {"M–X": 1.89, "M–Y": 1.74, "Y–H": 1.59, "X–H": 1.0}, "Bader_charges": {"M": 3.26, "X": -1.54, "Y": -1.47, "H": 0.69}, "gap_at_Γ_eV": {"r²SCAN+rVV10": 4.78, "PBE0-D3(BJ)": 6.72}}, "products": {"distances_Å": {"M–X": 3.99, "M–Y": 1.66, "Y–H": 1.61, "X–H": 0.99}, "Bader_charges": {"M": 3.24, "X": -1.48, "Y": -1.44, "H": 0.68}, "Y's_neighbours_Å": "H 0.97, Si 1.66", "other_bonds_changed": {"made": {"Hf–O(X)": 1}, "parted": {"Hf–O": 2}}, "gap_at_Γ_eV": {"r²SCAN+rVV10": 4.79, "PBE0-D3(BJ)": 6.75}}, "atoms_about_M_at_the_top_Å": "Si(M) 0.00 0.00 0.00; O 1.54 -0.50 0.30; O 0.09 0.40 -1.62; O -0.93 -1.35 -0.35; O(Y) -0.53 0.16 1.65; O(X) -0.13 1.85 0.36; H(H) -0.34 1.70 1.32; H -0.55 -0.66 2.17; Si -1.86 -2.15 0.70; O -1.04 -2.27 2.12; Si -0.79 3.28 -0.25; O -2.32 3.04 -0.64; O 0.18 3.63 -1.48; O -0.45 4.30 0.96", "rates": {"25 °C": {"log10_prefactor_per_s": 12.5, "log10_rate_once_there_per_s": -34.3, "log10_rate_at_1_bar_per_s": -34.3, "its_range_over_the_methods": [-34.3, -31.6], "free_energy_of_reaction_eV": 0.69}, "400 °C": {"log10_prefactor_per_s": 12.3, "log10_rate_once_there_per_s": -8.4, "log10_rate_at_1_bar_per_s": -8.5, "its_range_over_the_methods": [-9.1, -7.7], "free_energy_of_reaction_eV": 1.32}, "900 °C": {"log10_prefactor_per_s": 12.3, "log10_rate_once_there_per_s": 0.3, "log10_rate_at_1_bar_per_s": -2.3, "its_range_over_the_methods": [-3.2, -2.3], "free_energy_of_reaction_eV": 2.11}}}}, {"cell": 3, "atoms_M_and_X": [99, 34], "chosen_for": "low products", "outcome": "The path has one saddle. The molecule rests on another atom than M, and the barrier includes its move from there, where it may split more easily.", "over_the_free_gas_and_the_bare_film_eV": {"before the top": {"r²SCAN+rVV10": -1.27, "r²SCAN": -1.04, "rev-vdW-DF2": -1.07, "PBE0-D3(BJ)": -1.12}, "top": {"r²SCAN+rVV10": 1.88, "r²SCAN": 2.12, "rev-vdW-DF2": 1.86, "PBE0-D3(BJ)": 2.05}, "products": {"r²SCAN+rVV10": -1.01, "r²SCAN": -0.77, "rev-vdW-DF2": -0.8, "PBE0-D3(BJ)": -0.96}}, "barrier_eV": {"r²SCAN+rVV10": 3.15, "r²SCAN": 3.16, "rev-vdW-DF2": 2.93, "PBE0-D3(BJ)": 3.17}, "r²SCAN+rVV10": {"zero-point_energies_to_add_eV": {"before the top": 0.12, "top": 0.0, "products": 0.13}, "top's_imaginary_wavenumber_with_the_rest_of_the_film_held_per_cm": 221, "bare_film": {"M's_neighbours_Å": "O 1.59, O 1.62, O 1.64, O 1.68", "X's_neighbours_Å": "Si 1.60, Si 1.68", "angles_at_X_from_M_degrees": [130], "distances_Å": {"M–X": 1.68}, "Bader_charges": {"M": 3.24, "X": -1.63}, "gap_at_Γ_eV": {"r²SCAN+rVV10": 4.79, "PBE0-D3(BJ)": 6.72}}, "before the top": {"distances_Å": {"M–X": 1.69, "M–Y": 3.12, "Y–H": 0.97, "X–H": 2.43}, "Bader_charges": {"M": 3.23, "X": -1.64, "Y": -1.31, "H": 0.68}, "Y's_neighbours_Å": "H 0.97, H 0.99, Hf 2.18", "other_bonds_changed": {"made": {"Hf–O(Y)": 1}}, "gap_at_Γ_eV": {"r²SCAN+rVV10": 4.86, "PBE0-D3(BJ)": 6.79}}, "top": {"distances_Å": {"M–X": 2.25, "M–Y": 2.05, "Y–H": 1.27, "X–H": 1.11}, "Bader_charges": {"M": 3.17, "X": -1.53, "Y": -1.37, "H": 0.67}, "other_bonds_changed": {"made": {"Hf–O(Y)": 1}}, "gap_at_Γ_eV": {"r²SCAN+rVV10": 4.38, "PBE0-D3(BJ)": 6.36}}, "products": {"distances_Å": {"M–X": 3.72, "M–Y": 1.73, "Y–H": 2.3, "X–H": 0.96}, "Bader_charges": {"M": 3.23, "X": -1.45, "Y": -1.54, "H": 0.64}, "Y's_neighbours_Å": "H 1.00, Si 1.73, Si 1.86", "other_bonds_changed": {"made": {"Si–O(Y)": 1}}, "gap_at_Γ_eV": {"r²SCAN+rVV10": 4.92, "PBE0-D3(BJ)": 6.86}}, "atoms_about_M_at_the_top_Å": "Si(M) 0.00 0.00 0.00; O -1.09 -1.15 -0.07; O 0.56 0.62 1.38; O -0.58 1.26 -0.88; O(Y) 1.24 -1.62 0.13; H(H) 1.98 -0.86 -0.55; O(X) 1.96 0.12 -1.10; H 1.47 -1.84 1.05; Si 0.89 2.13 1.86; Hf -0.49 -3.05 -0.78; Si 2.12 0.41 -2.67; O 0.98 -0.37 -3.49; O 1.18 -2.80 -2.42; O 2.29 1.99 -2.88; O 0.47 -4.29 0.42; O 2.49 -3.49 1.99; O 3.58 0.11 -3.42", "rates": {"25 °C": {"log10_prefactor_per_s": 14.4, "log10_rate_once_there_per_s": -38.8, "log10_rate_at_1_bar_per_s": -38.8, "its_range_over_the_methods": [-39.2, -35.1], "free_energy_of_reaction_eV": -0.43}, "400 °C": {"log10_prefactor_per_s": 13.3, "log10_rate_once_there_per_s": -10.2, "log10_rate_at_1_bar_per_s": -10.3, "its_range_over_the_methods": [-11.2, -9.2], "free_energy_of_reaction_eV": 0.2}, "900 °C": {"log10_prefactor_per_s": 13.0, "log10_rate_once_there_per_s": -0.5, "log10_rate_at_1_bar_per_s": -3.2, "its_range_over_the_methods": [-4.2, -3.1], "free_energy_of_reaction_eV": 1.01}}}}], "run_times": ["r²SCAN+rVV10 relaxation of the film alone, in VASP, 3 runs (108 atoms): 361 to 947 s each on 16 vCPUs (AMD EPYC).", "a search for the reaction's paths with the learned potential PET-MAD and D3(BJ), 3 runs (111 atoms): 6,895 to 8,919 s each on 8 vCPUs (AMD EPYC).", "r²SCAN+rVV10 search for the saddle and its two sides, in VASP, with the learned potential PET-MAD choosing the steps, 6 runs (111 atoms): 2,111 to 5,549 s each on 16 vCPUs (AMD EPYC, Intel Xeon).", "r²SCAN+rVV10 relaxation of the products, in VASP, with the learned potential PET-MAD choosing the steps, 6 runs (111 atoms): 315 to 503 s each on 16 vCPUs (AMD EPYC, Intel Xeon).", "single points in r²SCAN+rVV10, then rev-vdW-DF2, then r²SCAN, then PBE0-D3(BJ), in VASP, 21 runs (3 to 111 atoms): 158 to 3,728 s each on 16 vCPUs (AMD EPYC, Intel Xeon).", "r²SCAN+rVV10 vibrations of the reacting atoms, by finite differences, in VASP, 24 runs (108 to 111 atoms): 834 to 2,949 s each on 16 vCPUs (AMD EPYC, Intel Xeon).", "r²SCAN+rVV10 single points with no spin, opposed spins and as a triplet, in VASP, 12 runs (111 atoms): 1,173 to 3,377 s each on 16 vCPUs (AMD EPYC, Intel Xeon).", "r²SCAN+rVV10 relaxation of the film once the gas is taken out, in VASP, with the learned potential PET-MAD choosing the steps, 6 runs (108 atoms): 408 to 668 s each on 16 vCPUs (AMD EPYC).", "r²SCAN+rVV10 relaxation and vibrations of the free gas, in VASP (3 atoms): 507 s on 16 vCPUs (Intel Xeon)."]}